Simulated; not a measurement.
{"formula": "CaIn2P2", "space_group": "P6_3/mmc", "property": "point defect", "of": {"defect": "Ge on P's site"}, "method": {"name": "r²SCAN supercell at one k-point, searched from several starting structures in PBEsol, corrected for its size, and set against HSE06's band edges", "program": "VASP 6.6.1, with our DFT code for the band edges and the permittivity, and pydefect 0.10.1 for the correction", "known_error": "Twenty-four acceptors' levels were 0.26 eV from measured ones on average, and mostly too deep; formation energies were 0.5 eV off for Schottky and Frenkel pairs, nearly all in halides, and a like calculation of neutral oxygen vacancies was 0.8 eV off."}, "notes": ["Charges from +1 to −1 were calculated, in a supercell of 70 atoms whose images lie 10.7 Å apart. There, at one mean-value k-point, away from Γ, VASP relaxed nine defect structures with PBEsol, and then, with r²SCAN, the best at each charge that the defect held. A relaxation stops, often at its first step in the second functional, once it is predicted to gain under 4 meV more in the first or 8 meV in the second, and that gain is counted. One that runs out of steps may have up to 50 meV left. The size correction (after Kumagai and Oba) uses a static permittivity of 15.9 to 19.5 by axis.", "Only the nearest neighbours are listed, so longer bonds may be left out."], "caution": "Some of these results are doubtful; see the notes after them.", "values": {"host_band_gap_eV": 1.12, "stable_charges": [0, -1], "transition_levels": [{"charges": "0/-1", "above_valence_band_eV": 0.01, "below_conduction_band_eV": 1.11, "kind": "shallow acceptor"}], "formation_energy_with_fermi_level_at_valence_band_top_eV": {"0": 0.52, "-1": 0.53}, "formation_energy_with_fermi_level_in_mid_gap_eV": -0.03, "growth_for_these_energies": {"favours_the_defect": "most", "chemical_potentials_from_elements_at_0_K_eV": {"Ge": 0.0, "P": -1.03}, "in_equilibrium_with": ["solid CaIn₂Ge₂ (structure by analogy)"]}}, "structure": {"cell": {"a": 4.048, "c": 17.479}, "sites": [["Ca", "2a", 0, 0, 0], ["In", "4f", "1/3", "2/3", 0.1701], ["P", "4f", "1/3", "2/3", 0.6027]], "relaxed_in": "r²SCAN", "starting_structure": "a measured one from the Crystallography Open Database"}, "ground_state": {"method": "r²SCAN", "program": "our DFT code", "energy_above_hull_meV_per_atom": 0, "magnetic_order": "none"}, "notes_on_the_results": {"notes": ["Aligned by the mean electrostatic potential, HSE06's valence-band top lies 0.17 eV below r²SCAN's, and its conduction-band bottom 0.10 eV above r²SCAN's, whose gap is 0.84 eV with the supercell's settings. Unless it is said below, a deep level stays put while those edges move, so its depth changes by that edge's shift.", "The level (0/−1) is shallow: no deeper state of its hole was found by a search that began in PBEsol, and a hydrogen-like model with a calculated band mass of 0.22 free-electron masses binds it by roughly 0.01 eV.", "At a charge of −1, it has 3 In at 2.61 Å and 3 Ca at 2.93 Å, where P had 3 In at 2.62 Å and 3 Ca at 2.95 Å.", "With the Fermi level at the valence-band top, the formation energy is 1.50 eV at a charge of +1. By these runs that charge is never stable, and in a larger cell the defect may not keep it.", "With the Fermi level less than 0.59 eV below the conduction-band bottom its energy is below zero, so it would form until it had pushed the Fermi level back.", "The remaining notes are on the crystal's structure and ground state.", "At its size, the gap in r²SCAN is typically 20 to 40% too narrow, by our tests, and can be under half the real one."]}, "run_times": {"this_property": ["Our DFT code, r²SCAN single point (10 atoms, 72 k-points): 11 s on 4 vCPUs (Intel Xeon Platinum 8488C).", "Our DFT code, HSE06 single point with band energies (10 atoms, 98 k-points, bands at 3 k-points): 84 s on 16 vCPUs (AMD EPYC).", "Our DFT code, r²SCAN single point with band energies (10 atoms, 98 k-points, bands at 4 k-points): 9 s on 4 vCPUs (AMD EPYC).", "Our DFT code, r²SCAN DFPT Γ-point phonons, permittivity and Born charges with their ground state (10 atoms, 128 k-points, further k-points of its own for the field's response): 95 s on 16 vCPUs (Intel Xeon).", "pydefect, finite-size charge corrections, 9 runs: 2 to 3 s each on 4 vCPUs, summing to 21 s.", "Its runs, timed or not, include those on the perfect crystal, and any on an element, but not those behind its hull of competing phases."]}}